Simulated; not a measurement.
{"formula": "Na2Cr2US6", "space_group": "C2/m", "property": "magnetic ground state among collinear orders", "method": {"name": "r²SCAN", "program": "dft", "known_error": "On compounds of Ce, Yb and the actinides in our tests, it told rightly whether a magnet has a net moment or is an antiferromagnet in 29 of 41, and gave moments to 30 of 43 that have no magnetic order. Its competing phases and elements may have used any of our builds. Put on one zero, their energies agreed within 0.13 meV per atom in nine of ten, but about one magnetic run in fifty ended in another state."}, "notes": ["The moments are spins alone, and a site's is that within a sphere whose radius is about 0.4 of its atom's shortest bond.", "A label such as S1 counts that element's sites, in the structure's order.", "The values with spin–orbit coupling rest on a further run, with no atom moved and the spins started along c. All the others leave it out. A small change in an actinide's spin doesn't show that the coupling matters little.", "A partly filled 5f shell has several states in r²SCAN, and a calculation can end in one that is up to 0.1 eV per atom above the lowest, with another gap and another ranking of the magnetic orders.", "The moments on uranium are the spins alone, without the orbital moment, which opposes the spin and is usually as large or larger. The real moments on uranium, and their order, may be quite different, or they may vanish.", "r²SCAN puts the filled 5f levels of uranium too high and the empty ones too low, so the real gap may be much wider than r²SCAN's.", "The ground state's two gaps alone don't show whether spin–orbit coupling has inverted the bands."], "caution": "Some of these results are doubtful; see the notes after them.", "values": {"magnetic_order": "ferromagnetic", "kind_of_order_is_decided_in_this_method": false, "net_moment_μB_per_formula_unit": 8.0, "magnetisation_T": 0.4, "site_moments_μB": {"Cr": 2.83, "U": 1.89, "S1": -0.08, "S2": -0.07}, "with_spin_orbit": {"sizes_of_spin_moments_μB": {"Cr": 2.83, "U": 1.74}, "net_spin_moment_μB_per_formula_unit": 7.88}, "without_it_on_the_same_k_points": {"sizes_of_spin_moments_μB": {"Cr": 2.83, "U": 1.89}, "net_spin_moment_μB_per_formula_unit": 8.0}, "list_of_orders": [{"order": "parallel spins", "energy_meV_per_magnetic_atom": 0}, {"order": "spins opposed in none of the Cr–Cr pairs at 3.63 Å, none of the Cr–U pairs at 3.63 Å and all of the Cr–Cr pairs at 7.03 Å", "energy_meV_per_magnetic_atom": 0.1}, {"order": "spins opposed in all of the Cr–Cr pairs at 3.63 Å, none of the Cr–U pairs at 3.63 Å and all of the Cr–Cr pairs at 7.03 Å", "energy_meV_per_magnetic_atom": 15.3}, {"order": "Cr opposed to U (spins opposed in none of the Cr–Cr pairs at 3.63 Å, all of the Cr–U pairs at 3.63 Å and none of the Cr–Cr pairs at 7.03 Å)", "energy_meV_per_magnetic_atom": 47}]}, "structure": {"cell": {"a": 6.244, "b": 11.103, "c": 7.03, "beta": 107.1}, "sites": [["Na", "4g", 0, 0.1622, 0], ["Cr", "4h", 0, 0.3333, 0.5], ["U", "2c", 0, 0, 0.5], ["S", "4i", 0.293, 0, 0.2905], ["S", "8j", 0.2447, 0.1822, 0.7064]], "relaxed_in": "r²SCAN", "starting_structure": "a calculated one from the Alexandria database"}, "ground_state": {"method": "r²SCAN", "program": "dft", "energy_above_hull_meV_per_atom": 21}, "notes_on_the_results": {"notes": ["By their coarse meshes of k-points, the list's energies can be several meV off.", "The magnetic order is undecided, since the lowest states are too close to rank with confidence. One of them has opposed spins and no net moment, and the values are for another.", "This is the lowest state found from 17 collinear starts. The list's distances and energies, per Cr or U atom, are from rougher runs with fewer k-points, on the structure relaxed from parallel spins. With the full k-points, and relaxed only where that promised a gain, the best other state lies 0.1 meV per Cr or U atom higher. The gap depends on the order: in r²SCAN and on the same k-points, another state, with opposed spins and no net moment, has a gap that is 0.07 eV wider. The list leaves out further states, from +15.7 up."]}}